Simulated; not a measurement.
{"material": "amorphous Be₀.₆Nd₀.₄O₁.₂ on InP", "family": "amorphous insulators on silicon, germanium and other cubic channels", "design": {"channel": "InP", "host": "Be", "guest": "Nd", "share": 0.4, "nitrogen": 0}, "what": "one periodic stack of amorphous Be₀.₆Nd₀.₄O₁.₂ and InP(001), with two interfaces", "formula": "Be45In48Nd30O102P40", "method": "A stack is periodic, with two abrupt interfaces on InP(001), and has no native oxide, interlayer, hydrogen or fixed charge. Both of the channel's faces end in In. The insulator has just enough extra anions to take the electrons of the faces' cut bonds. The insulator was melted and quenched between the faces by the learned potential PET-MAD, with every mass set to 25 u, under restraints that keep the channel whole, its back bonds free of anions, the anions apart and the film unpolarised. Then r²SCAN relaxed it for up to about eight steps at one k-point, with the channel's inner planes held, and lined up the two sides by the potentials at their atoms. The insulator's edges are medians over 6 cells of the glass alone, which PET-MAD quenched and r²SCAN relaxed. They are from PBE0 with 1/ε∞ of exact exchange, in one snapshot of PET-MAD's zero-point and 300 K vibrations. The channel's edges are HSE06's at r²SCAN's lattice, with the valence edge raised as spin–orbit coupling raises r²SCAN's. The code is our DFT code, but for the channel's lattice and spin–orbit shift and the glass's ε∞, which are VASP's.", "check_against_measurements": {"summary": "This method failed its check, against internal photoemission from one group on 12 channels and photoemission from seven groups on silicon. Between channels, a change in the insulator's conduction edge over the channel's valence edge was 0.68 eV off (root mean square), where 0.5 was allowed and predicting no change gives 0.70. A change of insulator was 0.69 eV off for electrons, against 0.64, and 0.87 for holes, against 0.92. Without silica, both were about twice as far off as predicting no change. Against internal photoemission, the conduction edges of insulators other than silica lay 0.5 eV too low on silicon, on average, and 0.5 eV too high on germanium. Barriers for holes were 0.7 eV too high on average, and Al₂O₃'s and HfO₂'s on silicon 0.9 to 2.3 eV too high. Nine of the alloy channels weren't compared, SiGe among them. The channel's gap, which the barrier for electrons subtracts, is unchecked, as are the density, the permittivity and the bonds.", "properties": {}}, "known_limit": "Where our DFT code holds a lanthanide's 4f shell in the core, it uses pslibrary's PAW files with an added f projector. That projector was set by agreement with VASP, so a repeat in VASP isn't wholly independent.", "caveats": ["The potential feels no long-range field, and it sets where the ions near the interface end up, and so the interface's dipole. Melting eight pairs again in r²SCAN moved their mean barriers by up to 0.7 eV, and the standard errors leave that out.", "A stack has a gap if r²SCAN gives it over 0.3 eV at its one k-point. The others are averaged in, and the mean is unsound if they are the majority.", "The learned potential treated Nd as La. DFT has Nd with its 4f shell in the core, so the edges leave out any 4f levels.", "By our own rule, a cell is partly crystallised if its cations' strongest Bragg peak is over half a perfect crystal's. Glassy ones have 0.15 to 0.4 of it, and some lie between.", "The hybrid's gaps of these glasses can miss those of real films by about 2 eV either way. Silica's is 9.9 eV against a measured 8.9 (Afanas'ev and Stesmans, 2000)."], "this_stack": {"electron_barrier_ev": 2.781, "hole_barrier_ev": 1.907, "r2scan_gap_at_one_k_point_ev": 1.778}, "mean_of_all_stacks": {"electron_barrier_ev": 2.689, "hole_barrier_ev": 1.997, "percent_with_a_gap": 100.0}, "partly_crystallised": false, "strongest_bragg_peak_of_the_cations": 0.131, "mean_atom_of_the_channel_faces": {"bonds_to_insulator_anions": 2.25, "bonds_to_insulator_cations": 0.312, "bonds_along_the_face": 0.0, "share_with_under_four_bonds": 0.062}, "largest_force_left_ev_angstrom": 0.075, "quench_ps": 14.4, "structure_from_learned_potential": {"lattice_angstrom": [[11.81, 0.0, 0.0], [0.0, 11.81, 0.0], [0.0, 0.0, 32.719]], "sites_fractional": [["In", 0.0324, 0.0125, 0.4498], ["In", 0.2515, 0.2458, 0.4408], ["In", 0.0192, 0.525, 0.4475], ["In", 0.2839, 0.7499, 0.453], ["In", 0.509, 0.002, 0.4442], ["In", 0.7388, 0.2265, 0.4505], ["In", 0.5458, 0.5117, 0.4531], ["In", 0.7355, 0.7645, 0.4689], ["P", 0.1247, 0.3813, 0.4031], ["P", 0.3848, 0.1274, 0.4009], ["P", 0.1395, 0.8673, 0.409], ["P", 0.3978, 0.6165, 0.4088], ["P", 0.6415, 0.3724, 0.4055], ["P", 0.8824, 0.1176, 0.4075], ["P", 0.638, 0.8677, 0.4079], ["P", 0.8714, 0.6439, 0.4132], ["In", 0.9992, 0.2498, 0.3609], ["In", 0.2506, 0.9989, 0.3605], ["In", 0.0013, 0.7526, 0.363], ["In", 0.2565, 0.505, 0.3613], ["In", 0.5081, 0.2585, 0.3592], ["In", 0.7541, 0.9992, 0.3614], ["In", 0.5064, 0.7516, 0.3614], ["In", 0.7611, 0.5099, 0.3624], ["P", 0.125, 0.125, 0.3158], ["P", 0.375, 0.375, 0.3158], ["P", 0.125, 0.625, 0.3158], ["P", 0.375, 0.875, 0.3158], ["P", 0.625, 0.125, 0.3158], ["P", 0.875, 0.375, 0.3158], ["P", 0.625, 0.625, 0.3158], ["P", 0.875, 0.875, 0.3158], ["In", 0.0, 0.0, 0.2707], ["In", 0.25, 0.25, 0.2707], ["In", 0.0, 0.5, 0.2707], ["In", 0.25, 0.75, 0.2707], ["In", 0.5, 0.0, 0.2707], ["In", 0.75, 0.25, 0.2707], ["In", 0.5, 0.5, 0.2707], ["In", 0.75, 0.75, 0.2707], ["P", 0.125, 0.375, 0.2256], ["P", 0.375, 0.125, 0.2256], ["P", 0.125, 0.875, 0.2256], ["P", 0.375, 0.625, 0.2256], ["P", 0.625, 0.375, 0.2256], ["P", 0.875, 0.125, 0.2256], ["P", 0.625, 0.875, 0.2256], ["P", 0.875, 0.625, 0.2256], ["In", 0.0, 0.25, 0.1805], ["In", 0.25, 0.0, 0.1805], ["In", 0.0, 0.75, 0.1805], ["In", 0.25, 0.5, 0.1805], ["In", 0.5, 0.25, 0.1805], ["In", 0.75, 0.0, 0.1805], ["In", 0.5, 0.75, 0.1805], ["In", 0.75, 0.5, 0.1805], ["P", 0.125, 0.125, 0.1354], ["P", 0.375, 0.375, 0.1354], ["P", 0.125, 0.625, 0.1354], ["P", 0.375, 0.875, 0.1354], ["P", 0.625, 0.125, 0.1354], ["P", 0.875, 0.375, 0.1354], ["P", 0.625, 0.625, 0.1354], ["P", 0.875, 0.875, 0.1354], ["In", 0.0007, 0.0004, 0.0902], ["In", 0.2504, 0.2475, 0.0898], ["In", 0.9976, 0.4996, 0.0885], ["In", 0.2455, 0.7548, 0.0904], ["In", 0.5037, 0.9974, 0.0905], ["In", 0.7535, 0.2524, 0.0898], ["In", 0.5022, 0.4994, 0.0913], ["In", 0.7466, 0.7536, 0.0887], ["P", 0.1101, 0.3548, 0.0432], ["P", 0.3863, 0.1262, 0.0444], ["P", 0.1231, 0.8787, 0.0425], ["P", 0.3785, 0.6305, 0.0494], ["P", 0.6343, 0.3818, 0.0438], ["P", 0.887, 0.1349, 0.0432], ["P", 0.6168, 0.8743, 0.0417], ["P", 0.8739, 0.6297, 0.0424], ["In", 0.0433, 0.1895, 0.9887], ["In", 0.2772, 0.9848, 0.0005], ["In", 0.9688, 0.778, 0.9982], ["In", 0.2507, 0.4892, 0.0165], ["In", 0.4927, 0.2728, 0.0019], ["In", 0.7481, 0.0124, 0.0062], ["In", 0.489, 0.7432, 0.9931], ["In", 0.7346, 0.5221, 0.995], ["O", 0.6864, 0.8452, 0.9195], ["Nd", 0.2992, 0.2576, 0.9196], ["Be", 0.5309, 0.8762, 0.7627], ["O", 0.7464, 0.4027, 0.6061], ["Be", 0.615, 0.6677, 0.7437], ["O", 0.0223, 0.0526, 0.9411], ["O", 0.6163, 0.4565, 0.9407], ["Be", 0.9582, 0.9364, 0.9386], ["Be", 0.8206, 0.0427, 0.8758], ["O", 0.2246, 0.3219, 0.5666], ["O", 0.1569, 0.6326, 0.7707], ["Be", 0.1036, 0.8365, 0.5979], ["Nd", 0.7228, 0.0668, 0.5397], ["Nd", 0.732, 0.485, 0.5372], ["O", 0.3265, 0.3155, 0.4933], ["O", 0.9909, 0.7666, 0.5923], ["O", 0.8282, 0.0229, 0.6003], ["O", 0.3689, 0.8024, 0.8763], ["O", 0.374, 0.396, 0.9834], ["Be", 0.4519, 0.3199, 0.5129], ["Be", 0.2094, 0.5039, 0.9146], ["O", 0.2406, 0.5545, 0.9563], ["Nd", 0.7449, 0.8801, 0.703], ["O", 0.6929, 0.3363, 0.6993], ["O", 0.1016, 0.7492, 0.8536], ["O", 0.3914, 0.8926, 0.4727], ["Be", 0.7698, 0.9382, 0.9327], ["Be", 0.5811, 0.5871, 0.9364], ["Be", 0.1088, 0.1327, 0.5157], ["O", 0.6419, 0.2134, 0.5827], ["Nd", 0.18, 0.1949, 0.818], ["O", 0.8164, 0.2724, 0.5057], ["O", 0.4392, 0.0104, 0.867], ["O", 0.0348, 0.3387, 0.8104], ["O", 0.1901, 0.7975, 0.6316], ["Be", 0.8522, 0.0831, 0.7502], ["O", 0.7356, 0.3653, 0.7842], ["Nd", 0.1226, 0.5073, 0.8273], ["O", 0.5384, 0.4123, 0.5058], ["Be", 0.4318, 0.8341, 0.7079], ["O", 0.4329, 0.2431, 0.55], ["O", 0.4426, 0.8825, 0.7986], ["O", 0.3545, 0.8463, 0.9745], ["Nd", 0.9185, 0.7712, 0.8676], ["O", 0.1305, 0.1533, 0.888], ["O", 0.0765, 0.8945, 0.7638], ["Nd", 0.3611, 0.3831, 0.618], ["O", 0.7407, 0.7238, 0.8305], ["O", 0.6209, 0.5231, 0.8298], ["Be", 0.3704, 0.6711, 0.5603], ["Be", 0.3208, 0.8277, 0.6257], ["O", 0.2725, 0.0185, 0.8048], ["Nd", 0.5826, 0.8596, 0.8584], ["O", 0.9863, 0.6124, 0.7103], ["O", 0.2992, 0.8236, 0.7295], ["Be", 0.9436, 0.3044, 0.5117], ["O", 0.5519, 0.3427, 0.6392], ["O", 0.4167, 0.5776, 0.7961], ["Nd", 0.5188, 0.9761, 0.6365], ["Be", 0.3467, 0.9335, 0.8859], ["Be", 0.1801, 0.7234, 0.5358], ["O", 0.1681, 0.6039, 0.4652], ["Be", 0.9728, 0.9553, 0.7793], ["O", 0.6176, 0.1286, 0.6708], ["Nd", 0.7653, 0.28, 0.928], ["O", 0.6566, 0.8903, 0.7819], ["O", 0.7411, 0.7108, 0.7462], ["O", 0.8858, 0.156, 0.8793], ["O", 0.8586, 0.8992, 0.794], ["Nd", 0.7826, 0.4895, 0.7289], ["O", 0.6838, 0.612, 0.5909], ["O", 0.0613, 0.9737, 0.5938], ["O", 0.5902, 0.541, 0.7481], ["O", 0.4125, 0.801, 0.6624], ["O", 0.8543, 0.0646, 0.7045], ["O", 0.6578, 0.8248, 0.6429], ["O", 0.2073, 0.126, 0.9673], ["Nd", 0.247, 0.495, 0.5181], ["O", 0.4084, 0.4346, 0.9083], ["Nd", 0.1059, 0.8423, 0.694], ["Be", 0.028, 0.381, 0.9115], ["Nd", 0.7955, 0.1996, 0.6496], ["O", 0.1721, 0.0258, 0.6851], ["O", 0.9924, 0.1483, 0.6345], ["Be", 0.9898, 0.4991, 0.5457], ["Be", 0.6228, 0.4109, 0.6703], ["O", 0.0291, 0.4215, 0.5817], ["Nd", 0.5996, 0.2145, 0.7452], ["Be", 0.7536, 0.7893, 0.7875], ["O", 0.6525, 0.6642, 0.9693], ["Be", 0.6519, 0.3929, 0.8226], ["O", 0.6157, 0.6537, 0.892], ["Be", 0.534, 0.5088, 0.7899], ["Be", 0.3859, 0.3408, 0.8178], ["O", 0.2048, 0.1979, 0.7462], ["O", 0.875, 0.9422, 0.8987], ["O", 0.9812, 0.4346, 0.5028], ["Be", 0.999, 0.6661, 0.5653], ["Be", 0.0017, 0.1574, 0.9064], ["O", 0.5334, 0.029, 0.565], ["Be", 0.7485, 0.5324, 0.628], ["O", 0.8965, 0.5954, 0.5515], ["Nd", 0.43, 0.5971, 0.8647], ["Nd", 0.8653, 0.2529, 0.8165], ["O", 0.7474, 0.1046, 0.7759], ["Nd", 0.2174, 0.7593, 0.9221], ["O", 0.2344, 0.112, 0.541], ["O", 0.4051, 0.7712, 0.5859], ["Be", 0.0724, 0.946, 0.547], ["O", 0.7559, 0.8553, 0.5223], ["O", 0.0302, 0.8149, 0.9393], ["O", 0.6282, 0.1048, 0.4757], ["Be", 0.5085, 0.1658, 0.5791], ["Be", 0.407, 0.0054, 0.8148], ["O", 0.8435, 0.4495, 0.9541], ["Be", 0.1533, 0.0567, 0.9225], ["O", 0.5128, 0.3593, 0.8037], ["O", 0.9817, 0.2722, 0.935], ["O", 0.1344, 0.1461, 0.4676], ["Be", 0.3773, 0.507, 0.9503], ["O", 0.6612, 0.5338, 0.6669], ["Nd", 0.3294, 0.0435, 0.734], ["Be", 0.7106, 0.7152, 0.9263], ["Be", 0.6413, 0.3258, 0.6045], ["Be", 0.2987, 0.2328, 0.5386], ["Nd", 0.2085, 0.1135, 0.6189], ["Be", 0.5194, 0.3832, 0.9268], ["O", 0.8602, 0.9043, 0.9745], ["Nd", 0.2943, 0.3555, 0.7221], ["O", 0.4513, 0.6176, 0.9466], ["Nd", 0.3533, 0.625, 0.7316], ["Be", 0.6795, 0.6224, 0.8507], ["Nd", 0.5221, 0.6512, 0.6339], ["O", 0.9667, 0.0927, 0.7744], ["O", 0.1579, 0.3888, 0.9068], ["O", 0.3999, 0.5135, 0.6726], ["Be", 0.5093, 0.2116, 0.6603], ["O", 0.2378, 0.5809, 0.8787], ["O", 0.7317, 0.07, 0.9457], ["O", 0.0224, 0.0162, 0.5134], ["O", 0.8303, 0.6531, 0.9152], ["O", 0.9636, 0.4766, 0.8885], ["O", 0.1771, 0.5109, 0.706], ["O", 0.1582, 0.8465, 0.5465], ["O", 0.2744, 0.3813, 0.7982], ["O", 0.713, 0.0213, 0.8489], ["O", 0.5195, 0.7516, 0.734], ["Nd", 0.2244, 0.82, 0.8031], ["O", 0.8655, 0.5825, 0.6465], ["Be", 0.0992, 0.5862, 0.7315], ["O", 0.2388, 0.9609, 0.9102], ["O", 0.5004, 0.9496, 0.718], ["O", 0.3037, 0.6986, 0.5194], ["Be", 0.0926, 0.3199, 0.5638], ["Nd", 0.0435, 0.1696, 0.7056], ["O", 0.11, 0.6182, 0.5482], ["Be", 0.9559, 0.045, 0.6081], ["O", 0.9036, 0.8003, 0.6762], ["O", 0.0363, 0.2364, 0.5345], ["O", 0.522, 0.2528, 0.9365], ["O", 0.4785, 0.1079, 0.7923], ["Be", 0.9118, 0.6705, 0.6769], ["Nd", 0.7981, 0.781, 0.5916], ["O", 0.6954, 0.3108, 0.8608], ["O", 0.376, 0.546, 0.5735], ["Nd", 0.3586, 0.9383, 0.5409], ["Nd", 0.0349, 0.4548, 0.6542], ["Be", 0.7414, 0.9858, 0.801], ["O", 0.2003, 0.3014, 0.6599], ["O", 0.4328, 0.1681, 0.6233], ["O", 0.6634, 0.6104, 0.4853], ["Nd", 0.5462, 0.1728, 0.8546], ["O", 0.3296, 0.9613, 0.6131], ["O", 0.4361, 0.2264, 0.703], ["Be", 0.8777, 0.5313, 0.9187], ["O", 0.3609, 0.2518, 0.8525], ["O", 0.9321, 0.3356, 0.6928]]}, "structure_after_r2scan": {"lattice_angstrom": [[11.81, 0.0, 0.0], [0.0, 11.81, 0.0], [0.0, 0.0, 32.719]], "sites_fractional": [["In", 0.0283, 0.0161, 0.45], ["In", 0.2432, 0.2487, 0.4433], ["In", 0.017, 0.5233, 0.4485], ["In", 0.2788, 0.7469, 0.4557], ["In", 0.5015, 0.001, 0.4485], ["In", 0.7349, 0.2313, 0.4556], ["In", 0.5377, 0.5034, 0.4543], ["In", 0.7162, 0.7607, 0.4731], ["P", 0.1209, 0.3811, 0.4024], ["P", 0.38, 0.1281, 0.4041], ["P", 0.1373, 0.8679, 0.4102], ["P", 0.395, 0.6167, 0.4099], ["P", 0.6377, 0.369, 0.4061], ["P", 0.8757, 0.1211, 0.4093], ["P", 0.6325, 0.8694, 0.4102], ["P", 0.8659, 0.6435, 0.4153], ["In", 0.9963, 0.2476, 0.3614], ["In", 0.2498, 0.9982, 0.3617], ["In", 0.9992, 0.7504, 0.3646], ["In", 0.2559, 0.505, 0.3621], ["In", 0.5046, 0.2551, 0.3603], ["In", 0.7522, 0.9986, 0.3628], ["In", 0.5052, 0.7502, 0.3626], ["In", 0.7592, 0.5079, 0.3639], ["P", 0.125, 0.125, 0.3158], ["P", 0.375, 0.375, 0.3158], ["P", 0.125, 0.625, 0.3158], ["P", 0.375, 0.875, 0.3158], ["P", 0.625, 0.125, 0.3158], ["P", 0.875, 0.375, 0.3158], ["P", 0.625, 0.625, 0.3158], ["P", 0.875, 0.875, 0.3158], ["In", 0.0, 0.0, 0.2707], ["In", 0.25, 0.25, 0.2707], ["In", 0.0, 0.5, 0.2707], ["In", 0.25, 0.75, 0.2707], ["In", 0.5, 0.0, 0.2707], ["In", 0.75, 0.25, 0.2707], ["In", 0.5, 0.5, 0.2707], ["In", 0.75, 0.75, 0.2707], ["P", 0.125, 0.375, 0.2256], ["P", 0.375, 0.125, 0.2256], ["P", 0.125, 0.875, 0.2256], ["P", 0.375, 0.625, 0.2256], ["P", 0.625, 0.375, 0.2256], ["P", 0.875, 0.125, 0.2256], ["P", 0.625, 0.875, 0.2256], ["P", 0.875, 0.625, 0.2256], ["In", 0.0, 0.25, 0.1805], ["In", 0.25, 0.0, 0.1805], ["In", 0.0, 0.75, 0.1805], ["In", 0.25, 0.5, 0.1805], ["In", 0.5, 0.25, 0.1805], ["In", 0.75, 0.0, 0.1805], ["In", 0.5, 0.75, 0.1805], ["In", 0.75, 0.5, 0.1805], ["P", 0.125, 0.125, 0.1354], ["P", 0.375, 0.375, 0.1354], ["P", 0.125, 0.625, 0.1354], ["P", 0.375, 0.875, 0.1354], ["P", 0.625, 0.125, 0.1354], ["P", 0.875, 0.375, 0.1354], ["P", 0.625, 0.625, 0.1354], ["P", 0.875, 0.875, 0.1354], ["In", 0.9992, 0.0015, 0.0893], ["In", 0.2476, 0.2481, 0.0879], ["In", 0.9955, 0.501, 0.0885], ["In", 0.2424, 0.7577, 0.0893], ["In", 0.4987, 0.0004, 0.089], ["In", 0.7485, 0.2559, 0.0892], ["In", 0.4988, 0.5008, 0.0904], ["In", 0.7423, 0.7567, 0.0882], ["P", 0.1006, 0.3542, 0.0423], ["P", 0.376, 0.1216, 0.0405], ["P", 0.1179, 0.8796, 0.0403], ["P", 0.3722, 0.6292, 0.0483], ["P", 0.6242, 0.3792, 0.041], ["P", 0.8786, 0.1345, 0.0432], ["P", 0.607, 0.8709, 0.0406], ["P", 0.8673, 0.6293, 0.0421], ["In", 0.023, 0.1928, 0.9865], ["In", 0.2651, 0.9822, 0.9922], ["In", 0.9542, 0.7833, 0.9984], ["In", 0.239, 0.4911, 0.0151], ["In", 0.4781, 0.2726, 0.9977], ["In", 0.7345, 0.0161, 0.0059], ["In", 0.477, 0.7378, 0.9898], ["In", 0.7287, 0.522, 0.9945], ["O", 0.6607, 0.8435, 0.9198], ["Nd", 0.2754, 0.2589, 0.9188], ["Be", 0.497, 0.869, 0.763], ["O", 0.7129, 0.3957, 0.6072], ["Be", 0.5887, 0.6667, 0.7418], ["O", 0.0009, 0.0519, 0.9399], ["O", 0.597, 0.4445, 0.9352], ["Be", 0.9363, 0.9356, 0.9375], ["Be", 0.7932, 0.0407, 0.8753], ["O", 0.2071, 0.3206, 0.5683], ["O", 0.1323, 0.6259, 0.7744], ["Be", 0.0722, 0.83, 0.5987], ["Nd", 0.6798, 0.0442, 0.5457], ["Nd", 0.7133, 0.4816, 0.5404], ["O", 0.3155, 0.3212, 0.4953], ["O", 0.958, 0.7651, 0.5891], ["O", 0.7998, 0.0122, 0.602], ["O", 0.3475, 0.7967, 0.8781], ["O", 0.3541, 0.3919, 0.9802], ["Be", 0.4384, 0.3204, 0.5165], ["Be", 0.187, 0.5052, 0.913], ["O", 0.2226, 0.556, 0.9544], ["Nd", 0.7144, 0.8792, 0.7028], ["O", 0.6573, 0.3262, 0.6982], ["O", 0.0796, 0.7704, 0.8567], ["O", 0.3842, 0.8914, 0.4773], ["Be", 0.746, 0.936, 0.9326], ["Be", 0.5643, 0.5758, 0.9344], ["Be", 0.0939, 0.1328, 0.5184], ["O", 0.6175, 0.198, 0.5877], ["Nd", 0.1592, 0.1897, 0.8191], ["O", 0.8157, 0.3162, 0.5035], ["O", 0.4183, 0.0017, 0.8673], ["O", 0.0116, 0.3252, 0.8135], ["O", 0.1551, 0.7858, 0.6326], ["Be", 0.8188, 0.0782, 0.7498], ["O", 0.7115, 0.3601, 0.7821], ["Nd", 0.1047, 0.491, 0.8269], ["O", 0.5323, 0.4046, 0.5074], ["Be", 0.3932, 0.8246, 0.7091], ["O", 0.415, 0.2445, 0.5538], ["O", 0.4108, 0.8719, 0.7994], ["O", 0.3411, 0.8362, 0.9713], ["Nd", 0.8927, 0.775, 0.8661], ["O", 0.1103, 0.1498, 0.8873], ["O", 0.0472, 0.8902, 0.7645], ["Nd", 0.332, 0.3783, 0.6213], ["O", 0.715, 0.7209, 0.829], ["O", 0.5949, 0.5157, 0.8297], ["Be", 0.3501, 0.6654, 0.5626], ["Be", 0.2853, 0.8186, 0.6282], ["O", 0.2435, 0.0111, 0.8059], ["Nd", 0.558, 0.8551, 0.8577], ["O", 0.9843, 0.6332, 0.7065], ["O", 0.2627, 0.8114, 0.7302], ["Be", 0.9452, 0.3148, 0.5129], ["O", 0.5175, 0.3339, 0.6387], ["O", 0.3934, 0.5752, 0.7977], ["Nd", 0.4775, 0.9652, 0.6413], ["Be", 0.3294, 0.9273, 0.8893], ["Be", 0.1599, 0.7187, 0.5375], ["O", 0.1662, 0.6014, 0.4646], ["Be", 0.9432, 0.9527, 0.779], ["O", 0.5845, 0.1153, 0.6725], ["Nd", 0.7446, 0.2803, 0.9236], ["O", 0.6242, 0.8863, 0.7816], ["O", 0.7138, 0.712, 0.7439], ["O", 0.8628, 0.1519, 0.8769], ["O", 0.8272, 0.898, 0.7929], ["Nd", 0.7477, 0.4778, 0.7249], ["O", 0.6646, 0.6122, 0.5946], ["O", 0.0349, 0.9694, 0.5945], ["O", 0.5655, 0.5406, 0.7484], ["O", 0.3771, 0.7875, 0.664], ["O", 0.8215, 0.0581, 0.7043], ["O", 0.6218, 0.8251, 0.6448], ["O", 0.1862, 0.1322, 0.966], ["Nd", 0.2262, 0.4905, 0.5203], ["O", 0.3838, 0.4328, 0.9049], ["Nd", 0.0747, 0.8354, 0.6952], ["Be", 0.0065, 0.3805, 0.909], ["Nd", 0.7609, 0.1885, 0.6505], ["O", 0.1426, 0.0206, 0.6861], ["O", 0.9614, 0.1403, 0.6366], ["Be", 0.9892, 0.5006, 0.5477], ["Be", 0.5862, 0.4024, 0.67], ["O", 0.0151, 0.4225, 0.5862], ["Nd", 0.5674, 0.2105, 0.7471], ["Be", 0.7246, 0.787, 0.7862], ["O", 0.6372, 0.6541, 0.9667], ["Be", 0.6255, 0.3828, 0.8206], ["O", 0.5905, 0.6532, 0.89], ["Be", 0.5138, 0.5238, 0.7907], ["Be", 0.3649, 0.3289, 0.8184], ["O", 0.1701, 0.1895, 0.7473], ["O", 0.8497, 0.9404, 0.8979], ["O", 0.0163, 0.4314, 0.5054], ["Be", 0.9693, 0.6657, 0.562], ["Be", 0.9791, 0.1543, 0.9044], ["O", 0.4976, 0.0207, 0.5684], ["Be", 0.7178, 0.5269, 0.6303], ["O", 0.8795, 0.5813, 0.5475], ["Nd", 0.4047, 0.5995, 0.8662], ["Nd", 0.8392, 0.245, 0.8142], ["O", 0.7148, 0.1012, 0.7757], ["Nd", 0.189, 0.7553, 0.9195], ["O", 0.2187, 0.1093, 0.5439], ["O", 0.382, 0.7674, 0.5876], ["Be", 0.0508, 0.942, 0.5479], ["O", 0.7223, 0.8491, 0.528], ["O", 0.0085, 0.8154, 0.9386], ["O", 0.6266, 0.1043, 0.4797], ["Be", 0.4787, 0.1581, 0.5835], ["Be", 0.3798, 0.9968, 0.8158], ["O", 0.8245, 0.4491, 0.9501], ["Be", 0.1326, 0.0578, 0.9229], ["O", 0.4935, 0.3335, 0.8056], ["O", 0.9582, 0.2713, 0.9319], ["O", 0.121, 0.1543, 0.4701], ["Be", 0.3582, 0.502, 0.948], ["O", 0.6259, 0.5254, 0.6675], ["Nd", 0.2928, 0.0359, 0.7369], ["Be", 0.6882, 0.7128, 0.924], ["Be", 0.6102, 0.3167, 0.6051], ["Be", 0.2819, 0.2305, 0.5429], ["Nd", 0.1776, 0.1066, 0.6211], ["Be", 0.4961, 0.3772, 0.9212], ["O", 0.8398, 0.904, 0.9736], ["Nd", 0.261, 0.3406, 0.7235], ["O", 0.4366, 0.6076, 0.9455], ["Nd", 0.3252, 0.6156, 0.7331], ["Be", 0.6544, 0.6185, 0.8495], ["Nd", 0.491, 0.6461, 0.6354], ["O", 0.9342, 0.09, 0.7728], ["O", 0.1372, 0.389, 0.9051], ["O", 0.3718, 0.5094, 0.6746], ["Be", 0.4771, 0.2007, 0.6624], ["O", 0.2108, 0.5841, 0.877], ["O", 0.7125, 0.0724, 0.9452], ["O", 0.0129, 0.0145, 0.5131], ["O", 0.808, 0.6528, 0.911], ["O", 0.9463, 0.4781, 0.8854], ["O", 0.1509, 0.4983, 0.7111], ["O", 0.136, 0.8415, 0.5478], ["O", 0.2539, 0.372, 0.7982], ["O", 0.6832, 0.0164, 0.849], ["O", 0.4865, 0.7449, 0.7345], ["Nd", 0.1959, 0.8161, 0.8031], ["O", 0.836, 0.5671, 0.6537], ["Be", 0.0793, 0.5863, 0.7334], ["O", 0.2248, 0.961, 0.9162], ["O", 0.4584, 0.942, 0.7174], ["O", 0.2841, 0.6925, 0.522], ["Be", 0.0753, 0.3192, 0.5676], ["Nd", 0.0108, 0.1624, 0.7062], ["O", 0.086, 0.6162, 0.5489], ["Be", 0.9278, 0.0374, 0.6099], ["O", 0.8675, 0.7983, 0.6719], ["O", 0.0183, 0.2324, 0.5389], ["O", 0.4923, 0.2468, 0.9309], ["O", 0.4489, 0.0971, 0.792], ["Be", 0.8874, 0.6694, 0.6773], ["Nd", 0.7687, 0.7818, 0.5974], ["O", 0.6748, 0.2998, 0.8584], ["O", 0.3556, 0.541, 0.5772], ["Nd", 0.3304, 0.9298, 0.5451], ["Nd", 0.011, 0.4508, 0.6584], ["Be", 0.7091, 0.9825, 0.8007], ["O", 0.1701, 0.296, 0.6605], ["O", 0.3974, 0.1587, 0.6258], ["O", 0.6486, 0.6059, 0.4872], ["Nd", 0.5198, 0.1663, 0.8537], ["O", 0.2937, 0.9511, 0.6161], ["O", 0.4061, 0.2203, 0.7051], ["Be", 0.8584, 0.532, 0.915], ["O", 0.3338, 0.2412, 0.853], ["O", 0.9033, 0.3317, 0.695]]}, "definitions": "The barrier for holes is the channel's valence edge less the insulator's, and that for electrons is the insulator's conduction edge less the channel's. By our own rule, the glass's valence edge passes over one filled level for every 20 anions, which in oxides usually puts it 0.2 to 0.7 eV under the highest, and with nitrogen can put it further. Its conduction edge passes over up to as many empty levels that are spread over fewer than ten atoms.", "run_times": ["r²SCAN and HSE06 on the channel's crystal in our DFT code (8 atoms): 28 s on 16 vCPUs (AMD EPYC).", "melt, quench and vibrations of the glass with PET-MAD, 6 runs (121 atoms): 1,303 to 3,117 s each on 4 vCPUs (AMD EPYC, Intel Xeon).", "r²SCAN relaxation of the glass in our DFT code, 6 runs (121 atoms): 171 to 820 s each on 16 vCPUs (AMD EPYC, Intel Xeon).", "levels of the glass in our DFT code, once with HSE06 and twice with dielectric-dependent PBE0, 6 runs (121 atoms): 179 to 429 s each on 16 vCPUs (AMD EPYC, Intel Xeon).", "melt and quench of the insulator on the channel with PET-MAD, 10 runs (265 atoms): 615 to 1,478 s each on 16 vCPUs (AMD EPYC, Intel Xeon).", "r²SCAN relaxation of the stack in our DFT code, 10 runs (265 atoms): 274 to 364 s each on 16 vCPUs (AMD EPYC, Intel Xeon)."]}